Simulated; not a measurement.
{"formula": "CdTe", "space_group": "F-43m", "property": "the electronic permittivity and Born charges in a chosen functional, on the same structure", "method": {"name": "the electrons' response, starting from the crystal as relaxed in r²SCAN+rVV10", "program": "our DFT code", "settings": {"functional": "pbesol"}, "run_in": "PBEsol", "as_run": ["Our DFT code calculated the response to a field by perturbation theory in PBEsol, on the structure from r²SCAN+rVV10."], "by_quantity": ["birefringence: PBEsol, on the structure from r²SCAN+rVV10, of the electrons alone, at long wavelengths; in size", "electronic permittivity: PBEsol, on the structure from r²SCAN+rVV10", "refractive index: PBEsol, on the structure from r²SCAN+rVV10, of the electrons alone, at long wavelengths"], "in_general": "Perturbation theory in the chosen functional, with no U, gives the electrons' response to a uniform field, with local fields and exchange and correlation. The structure and magnetic order stay the ground state's, so a difference between functionals is the electrons' alone. Against about 20 crystals' measurements, the mean permittivity in PBEsol was typically 10% high, in r²SCAN 4% high and in HSE06 2% off, more at narrow gaps. Our DFT code, or in a repeat VASP, gives the permittivity and the Born charges, and our own scripts impose the crystal's symmetry and the charges' sum rule, and take square roots for the indices."}, "notes": ["Our DFT code calculated the response to a field by perturbation theory in PBEsol, on the structure from r²SCAN+rVV10."], "structure": {"cell": {"a": 6.52}, "sites": [["Cd", "4a", 0, 0, 0], ["Te", "4c", 0.25, 0.25, 0.25]], "relaxed_in": "r²SCAN+rVV10", "starting_structure": "a measured one from the Crystallography Open Database"}, "values": {"electronic_permittivity_in_PBEsol": 9.15, "refractive_index_in_PBEsol": 3.024, "birefringence_in_PBEsol": 0}, "notes_on_the_results": {"notes": ["Electronic permittivity ε∞, with the ions held: 9.15. Well below the gap and above the vibrations, the mean gives a refractive index of 3.024.", "Born charges in e, as means over directions: Cd +2.22, Te −2.22."]}, "run_times": {"this_calculation": ["Our DFT code, PBEsol single point (2 atoms, 7×7×7 k-mesh): 2 s on 4 vCPUs (Intel Xeon).", "Our DFT code, PBEsol DFPT permittivity and Born charges with their ground state (2 atoms, 7×7×7 k-mesh, 10×10×10 non-uniform k-mesh for the field's response in a reduced basis): 20 s on 4 vCPUs (Intel Xeon).", "Together these used 88 vCPU-seconds."]}}